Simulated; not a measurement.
{"formula": "BiScIn2O6", "space_group": "R3", "property": "band gap under pressure", "method": {"name": "r²SCAN, from cells of slightly less and more volume with the shape and atoms relaxed, at 0 K", "program": "dft", "known_error": "In our tests of r²SCAN on nine mostly stiff crystals without moments, the gap's dE/d ln V was on average 1.0 eV from the measured one and its dE/dP 7 meV per GPa, though a soft crystal's error per GPa can be many times that."}, "notes": ["The slopes leave out spin–orbit coupling, which can change them.", "The remaining notes are on the crystal's structure and ground state.", "With spin–orbit coupling a gap in r²SCAN is usually too narrow, so it needn't be nearer the real one than the gap without."], "caution": "Some of these results are doubtful; see the notes after them.", "structure": {"cell": {"a": 5.605, "c": 14.685}, "sites": [["Bi", "3a", 0, 0, 0], ["Sc", "3a", 0, 0, 0.4883], ["In", "3a", 0, 0, 0.2759], ["In", "3a", 0, 0, 0.7814], ["O", "9b", 0.0265, 0.6689, 0.5479], ["O", "9b", 0.0344, 0.2954, 0.3859]], "relaxed_in": "r²SCAN", "starting_structure": "a calculated one from the Alexandria database"}, "values": {"gap_slope_with_pressure_meV_per_GPa": 27.2, "gap_slope_with_log_volume_eV": -4.16, "least_direct_gap_slope_with_log_volume_eV": null, "hydrostatic_bulk_modulus_GPa": 153}, "ground_state": {"method": "r²SCAN", "program": "dft", "energy_above_hull_meV_per_atom": 78, "band_gap_eV": 3.08, "band_gap_with_spin_orbit_eV": 2.86, "magnetic_order": "none"}, "notes_on_the_results": {"notes": ["With 2% less and more volume (steps of 0.02 in ln V), and the shape and atoms relaxed, the pressure changes by +3.17 and −2.96 GPa, which is a bulk modulus of 153 GPa. Each 1% of volume changes a by 0.23% and c by 0.54%.", "The r²SCAN gap changes by +82 meV when squeezed and by −85 meV when stretched, so dE/d ln V is −4.16 eV and dE/dP is 27.2 meV per GPa.", "The least direct gap changes by −20 meV when squeezed and by +10 meV when stretched. Those make no single slope. The squeezed side alone gives a dE/d ln V of 1.01 eV and the stretched side 0.52, and neither counts as a result.", "The remaining notes are on the crystal's structure and ground state.", "Without spin–orbit coupling, a wide gap in r²SCAN of an oxide of Bi is typically within about 10% of the measured edge of absorption."]}, "run_times": {"this_property": ["r²SCAN relaxation in a fixed cell, 5 runs (10 atoms, 7×7×7 k-mesh): from 7 s (1 step) to 17 s (6 steps) on 16 vCPUs (AMD EPYC), summing to 54 s.", "r²SCAN single point with band energies, 3 runs (10 atoms, 4×4×4 k-mesh): from 9 s (bands at 45 k-points) to 12 s (bands at 54 k-points) on 4 vCPUs (AMD EPYC), summing to 32 s.", "Together these used 17 vCPU-minutes."]}}